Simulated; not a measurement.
{"formula": "ZrO2", "space_group": "P2_1/c", "property": "point defect", "of": {"defect": "Co on Zr's site"}, "method": {"name": "r²SCAN supercell at one k-point, searched from several starting structures in PBEsol, relaxed in VASP, given its energies by single points in our DFT code, corrected for its size, and set against HSE06's band edges, with VASP's changes of energy in a larger supercell of 144 atoms", "program": "VASP 6.6.1 for the supercells' structures, with our DFT code for their energies, our DFT code for the band edges and the permittivity, and pydefect 0.10.1 for the correction", "known_error": "Twenty-nine levels of Ti to Cu, nearly all in tetrahedral semiconductors, were 0.2 eV from measured ones on average, but both in gaps of over 3.5 eV were 0.8 too high; formation energies were 0.5 eV off for Schottky and Frenkel pairs, nearly all in halides, and a like calculation of neutral oxygen vacancies was 0.8 eV off; those tests had no larger supercell. All those tests but the oxygen vacancies' had VASP's energies for the supercells, and not our DFT code's. The cells weren't relaxed again in our DFT code, which would usually change the energies only slightly. A capture's relaxation and emission peak are more sensitive to that."}, "notes": ["Charges from +3 to −3 were calculated, in a supercell of 72 atoms whose images lie 9.6 Å apart. There, at one mean-value k-point, away from Γ, VASP relaxed 83 defect structures with PBEsol, and then, with r²SCAN, the best at each charge that the defect held. A relaxation stops, often at its first step in the second functional, once it is predicted to gain under 4 meV more in the first or 8 meV in the second, and that gain is counted. One that runs out of steps may have up to 50 meV left. The size correction (after Kumagai and Oba) uses a static permittivity of 17 to 23 by axis.", "The remaining notes are on the crystal's structure and ground state.", "The gap in r²SCAN is typically 20 to 30% too narrow, by our tests."], "caution": "Some of these results are doubtful; see the notes after them.", "values": {"host_band_gap_eV": 5.21, "stable_charges": [3, 2, 1, 0, -1, -2, -3], "transition_levels": [{"charges": "+3/+2", "above_valence_band_eV": 0.41, "below_conduction_band_eV": 4.79}, {"charges": "+2/+1", "above_valence_band_eV": 0.89, "below_conduction_band_eV": 4.32}, {"charges": "+1/0", "above_valence_band_eV": 1.01, "below_conduction_band_eV": 4.2}, {"charges": "0/-1", "above_valence_band_eV": 1.49, "below_conduction_band_eV": 3.72}, {"charges": "-1/-2", "above_valence_band_eV": 2.47, "below_conduction_band_eV": 2.74}, {"charges": "-2/-3", "above_valence_band_eV": 5.13, "below_conduction_band_eV": 0.08}], "formation_energy_with_fermi_level_at_valence_band_top_eV": {"+3": 0.35, "+2": 0.77, "+1": 1.65, "0": 2.66, "-1": 4.15, "-2": 6.62, "-3": 11.75}, "formation_energy_with_fermi_level_in_mid_gap_eV": 1.42, "growth_for_these_energies": {"favours_the_defect": "most", "chemical_potentials_from_elements_at_0_K_eV": {"Co": -1.72, "Zr": -9.03}, "in_equilibrium_with": ["O₂ gas at 1000 K and 1 bar", "solid Co₃O₄ from the Materials Project"]}, "unpaired_electrons": {"+3": 0, "+2": 1, "+1": 2, "0": 1, "-1": 4, "-2": 3, "-3": 2}}, "structure": {"cell": {"a": 5.154, "b": 5.225, "c": 5.332, "beta": 99.41}, "sites": [["Zr", "4e", 0.2239, 0.0422, 0.2903], ["O", "4e", 0.0503, 0.7427, 0.5222], ["O", "4e", 0.4313, 0.1674, 0.6551]], "relaxed_in": "r²SCAN", "starting_structure": "a measured one from the Crystallography Open Database"}, "ground_state": {"method": "r²SCAN", "program": "our DFT code", "energy_above_hull_meV_per_atom": 0, "magnetic_order": "none"}, "notes_on_the_results": {"notes": ["Aligned by the mean electrostatic potential, HSE06's valence-band top lies 0.70 eV below r²SCAN's, and its conduction-band bottom 0.36 eV above r²SCAN's, whose gap is 4.15 eV with the supercell's settings. Unless it is said below, a deep level stays put while those edges move, so its depth changes by that edge's shift.", "The formation energies and levels are from single points in our DFT code with r²SCAN, at the same k-point, on the structures that VASP relaxed: the perfect cell's and the defect's at charges of +3, +2, +1, 0, −1, −2 and −3. The elements' energies are our DFT code's too, as the chemical potentials are. The structures, the spins, the orbitals that decide which states count, the changes in the larger supercell and the relaxation that follows a capture are VASP's. So are r²SCAN's own gap and band edges above, and the energy by which the perfect crystal traps a carrier, which therefore compares only roughly with the energies here.", "With r²SCAN, VASP also relaxed the states that are stable or nearly so in a larger supercell, of 144 atoms whose images lie 12.5 Å apart, and corrected them likewise. That changed their energies by +0.26 eV at +3, +0.09 eV at +2, 0.00 eV at +1, 0.00 eV at 0, +0.02 eV at −1, +0.06 eV at −2 and +0.11 eV at −3. The results include those changes, while the structures, the relaxation that follows a capture and any other state's energy are the first cell's. Counting from the valence-band top, the first cell alone gave (+3/+2) at 0.58 eV; (+2/+1) at 0.97 eV; (+1/0) at 1.01 eV; (0/−1) at 1.47 eV; (−1/−2) at 2.43 eV; (−2/−3) at 5.08 eV. A still larger cell might move (+3/+2) by up to as much again, either way.", "At a charge of −1, with four unpaired electrons and 78% of the atoms' spin on one Co, it has 6 O at 1.91 to 2.41 Å, where Zr had 7 O at 2.05 to 2.27 Å. At a charge of −2, with three unpaired electrons and 91% of the atoms' spin on one Co, it has 7 O at 2.05 to 2.48 Å, where Zr had 7 O at 2.05 to 2.27 Å. At a charge of 0, with one unpaired electron and 75% of the atoms' spin on one Co, it has 6 O at 1.81 to 2.27 Å, where Zr had 7 O at 2.05 to 2.27 Å, and lies 0.3 Å off the site. At a charge of +1, with two unpaired electrons and 63% of the atoms' spin on one Co, it has 6 O at 1.73 to 2.14 Å, where Zr had 7 O at 2.05 to 2.27 Å, and lies 0.4 Å off the site. At a charge of −3, with two unpaired electrons and 89% of the atoms' spin on one Co, it has 5 O at 1.99 to 2.31 Å, where Zr had 7 O at 2.05 to 2.27 Å, and lies 0.4 Å off the site.", "No figures are given for its capture of an electron at a charge of −1, since this study doesn't settle them.", "Where Co has a partly filled d or f shell, its levels are less sure, since r²SCAN misplaces such a shell. That near the conduction-band bottom, and at so high a charge, (−2/−3) may not lie in the gap at all, given the error of the correction for the cell's size.", "O₂ is taken as no richer than at 1000 K and 1 bar, and all else is at 0 K. With the Fermi level less than 1.90 eV below the conduction-band bottom its energy is below zero, so it would form until it had pushed the Fermi level back.", "The level (+3/+2) lies inside r²SCAN's own valence band, and would leave the gap if it moved with that edge to HSE06's. The level (−2/−3) lies inside r²SCAN's own conduction band, and would leave the gap if it moved with that edge to HSE06's. By this method, the last hole at a charge of +3 is bound hardly more deeply, if at all, than one that traps itself in the perfect crystal, which gains 0.38 eV with its self-interaction avoided. So it may belong or pass to the host, and that charge may not be stable. The charge +1 is stable by only 0.06 eV, which is within this method's error, so it may not be stable at all. Its structure at a charge of +3 and +2 isn't described here, and may differ by bonds that are broken or made. Only the nearest neighbours are listed, so longer bonds may be left out. HSE06 often makes so wide a gap too narrow, by a few tenths of an eV or, in the widest, by over 2 eV, so levels may lie further from one edge or both than is given, and one just inside the true gap may be missed. The edges' error also passes into the formation energies of charged states, and of those with a shallow or localised carrier."]}, "run_times": {"this_property": ["Our DFT code, r²SCAN single point, 9 runs: from 8 s (12 atoms, 72 k-points) to 62 s (72 atoms, 1 k-point, spin-polarised) on 4 vCPUs, summing to 6.1 min.", "Our DFT code, HSE06 single point with band energies (12 atoms, 40 k-points, bands at 5 k-points): 29 s on 16 vCPUs (AMD EPYC).", "Our DFT code, r²SCAN single point with band energies (12 atoms, 126 k-points, bands at 4 k-points): 7 s on 4 vCPUs (AMD EPYC).", "Our DFT code, r²SCAN DFPT Γ-point phonons, permittivity and Born charges with their ground state (12 atoms, 72 k-points, further k-points of its own for the field's response): 28 s on 16 vCPUs (Intel Xeon).", "pydefect, finite-size charge corrections, 95 runs: 1 to 4 s each on 4 vCPUs, summing to 3.9 min.", "Its runs, timed or not, include those on the perfect crystal, and any on an element, but not those behind its hull of competing phases."]}}